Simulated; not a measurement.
{"formula": "InAl7N8", "space_group": "Cm", "property": "a dopant's or impurity's charge states, levels and formation energy", "of": {"defect": "Ge on Al's site", "site": ["Al", "4b", 0.2497, 0.2528, 0.5039]}, "series": ["Guests on Al's site in InAl7N8 (Cm)", "Ge on Al's site in different crystals"], "results": {"r²SCAN": {"method": {"name": "r²SCAN supercell at one k-point, searched from several starting structures in PBEsol, corrected for its size, and set against HSE06's band edges, with the energies of the states that are stable or nearly so from a larger supercell of 128 atoms", "program": "VASP 6.6.1 for the supercells and the alignment of the band edges, and our DFT code for the host's permittivities, gap in HSE06 and competing phases, with our own scripts for the search, the relaxations and the size correction", "known_error": "As it's run here, 16 levels of single donors were 0.12 eV from measured ones on average, or 39% of their mean depth. It gave no value for 4 more, which may be the harder ones. The tests of the method as it's run here weren't blind: the calculation, and our rules for which values count, were refined after results on those cases had been seen, though nothing was fitted to them. With earlier builds and no larger supercell, a blind test missed our pass mark on 20 donors, whose depths were 0.15 eV from measured ones on average (75% of the mean depth). Formation energies were checked only for 8 interstitial 3d metals in Si, and were 0.43 eV (16%) from measured ones on average, and mostly too low.", "formation_energies": "They are VASP's, all lowered by 0.10 eV, which is our DFT code's difference from it on single points at a charge of +1, each with its own elements. That is because VASP's PAW files here are lighter."}, "values": {"host_band_gap_in_HSE06_eV": 4.53, "stable_charges": [1, 0], "further_charges_may_be_stable": true, "transition_levels": [{"charges": "+1/0", "above_valence_band_eV": null, "below_conduction_band_eV": null}], "formation_energy_with_fermi_level_at_valence_band_top_eV": {"+1": -2.63, "0": null, "-1": 6.47}, "formation_energy_with_fermi_level_in_mid_gap_eV": -0.36, "growth_for_these_energies": {"chemical_potentials_from_elements_at_0_K_eV": {"Ge": -0.1, "Al": -3.06}, "in_equilibrium_with": ["the phases into which the crystal would decompose, in its place", "elemental In", "solid InN from the Materials Project", "solid Ge₃N₄ from the Materials Project", "solid AlN from the Materials Project"]}, "unpaired_electrons": {"+1": 0, "0": 1}}, "bader_charges": {"method": "Bader's partition of r²SCAN's density in our DFT code, on VASP's structures and spins, in units of e. They are usually much smaller than formal charges.", "by_the_cell's_charge": {"+1": {"guest": 2.05, "atom_that_it_replaces": 2.5, "nearest_neighbours": [{"element": "N", "count": 4, "mean_charge": -2.09, "in_the_perfect_crystal": -2.38}]}}}, "second_code": {"method": "Our DFT code repeated the stable states in r²SCAN as single points on VASP's structures and spins, with its own PAW files and its own energies of the elements. It then searched each for a lower electronic state, with the spin free and the atoms held. The structures, the band edges, any change in a larger supercell and any hydrogen-like estimate are taken from the first calculation, so those aren't checked. For a localised carrier only the closed shell at its structure was repeated, since its energy is taken from that.", "formation_energy_from_the_elements_in_mid_gap": {"VASP_eV": 2.69, "dft_eV": 2.59, "difference_as_percent": -3.8}, "search_by_charge": {"+1": "It found no state more than 0.05 eV lower."}}}, "HSE06": {"method": {"name": "HSE06 supercell at one k-point, with the atoms relaxed from where r²SCAN left them after a search in PBEsol, and corrected for its size, with r²SCAN's changes of energy in a larger supercell of 128 atoms", "program": "Our DFT code, after the semilocal runs in VASP 6.6.1, with our own scripts for the search, the relaxations and the size correction", "known_error": "As it's run here, 19 levels of single donors were 0.10 eV from measured ones on average, or 32% of their mean depth. It gave no value for 1 more, which may be the harder ones. The tests of the method as it's run here weren't blind: the calculation, and our rules for which values count, were refined after results on those cases had been seen, though nothing was fitted to them. With an earlier build of VASP, no larger supercell and the atoms held, a blind test missed our pass mark on 20 donors, whose depths were 0.13 eV from measured ones on average (59% of the mean depth)."}, "values": {"host_band_gap_eV": 4.54, "stable_charges": [1, 0], "further_charges_may_be_stable": true, "transition_levels": [{"charges": "+1/0", "above_valence_band_eV": null, "below_conduction_band_eV": null}]}}, "DD-RSH-CAM": {"method": {"name": "DD-RSH-CAM supercell at one k-point, with the atoms relaxed from where r²SCAN left them after a search in PBEsol, and corrected for its size, with r²SCAN's changes of energy in a larger supercell of 128 atoms", "program": "Our DFT code, after the semilocal runs in VASP 6.6.1, with our own scripts for the search, the relaxations and the size correction", "known_error": "As it's run here, 20 levels of single donors were 0.15 eV from measured ones on average, or 50% of their mean depth, and mostly too deep. The tests of the method as it's run here weren't blind: the calculation, and our rules for which values count, were refined after results on those cases had been seen, though nothing was fitted to them. With an earlier build of VASP, no larger supercell and the atoms held, a blind test missed our pass mark on 17 donors, whose depths were 0.19 eV from measured ones on average (79% of the mean depth)."}, "values": {"host_band_gap_eV": 5.22, "stable_charges": null, "transition_levels": [{"charges": "+1/-1", "above_valence_band_eV": null, "below_conduction_band_eV": null}]}}}, "agreement": "The functionals r²SCAN and HSE06 agree that this defect can turn positive (a donor level), and that it is stable at a charge of +1 and 0. A level counts here however deep it is, and needn't dope the crystal. Further charges may be stable in each. The defect has no settled list of charges in DD-RSH-CAM. No level has a value in two of them. Levels that aren't settled in r²SCAN, HSE06 and DD-RSH-CAM are left out of this comparison, and may differ more. These results aren't independent: the hybrids start from r²SCAN's structures and spins, or from each other's, and try no other charge, and r²SCAN takes HSE06's band edges.", "formation_energy_from_the_elements_in_mid_gap": {"about": "The guest comes from its element at 0 K, and any atom that it replaces returns to its own, so no compound limits their chemical potentials. The Fermi level is in the middle of HSE06's gap, and each method has its own lowest charge there. The elements have r²SCAN's structures and magnetic orders in each method, but for weak moments and moves worth under 0.05 eV, and any change that r²SCAN found in a larger supercell is added in each. Unless it's noted otherwise, the r²SCAN and rev-vdW-DF2 values are VASP's, shifted by our DFT code's difference from it on single points in r²SCAN. The HSE06 value comes from the same code and supercells as its levels, with no dispersion forces. The rev-vdW-DF2 value comes from single points in VASP on r²SCAN's structures and spins, at each charge within 0.5 eV of the lowest in r²SCAN. HSE06's and rev-vdW-DF2's formation energies haven't been checked against measurements.", "r²SCAN": {"program": "VASP, shifted towards our DFT code", "charge": 1, "energy_eV": 2.59}, "HSE06": {"program": "our DFT code", "charge": 1, "energy_eV": 2.5, "by_charge_with_fermi_level_at_valence_band_top_eV": {"+1": 0.23}}, "rev-vdW-DF2": {"program": "VASP, shifted towards our DFT code", "charge": 1, "energy_eV": 2.6}, "agreement": {"on_the_sign": "they agree", "spread_eV": 0.1, "spread_as_percent_of_the_mean_size": 4}}, "explaining_quantities": {"about": "These are for the first supercell, and the charges that came out stable, except those whose energy is only an estimate. Each functional relaxes from the last one's structure, and stops once it's predicted to gain under 8 meV more (16 in r²SCAN, after its first step), so distances may be a few hundredths of an Å off its own minimum, or still the last one's. One k-point can split bonds that should be equal, by as much as 6% for a soft centre in a narrow gap, and so a splitting of that size doesn't show a real distortion. A guest's move off its site may be false too. Orbitals are Kohn–Sham ones at the supercell's one k-point, which misses the band edges, and count from that functional's own valence-band top with no correction for the cell's charge, so they aren't transition levels. The nearest atoms needn't all be bonded.", "host_band_edges_on_r²SCAN's_structure_with_the_mean_potentials_aligned": {"r²SCAN": {"valence_band_top_eV": 0.0, "conduction_band_bottom_eV": 3.81}, "HSE06": {"valence_band_top_eV": -0.63, "conduction_band_bottom_eV": 3.9}}, "host_static_permittivity_in_r²SCAN_principal_values": [8.3, 8.3, 9.5], "r²SCAN": {"moments_and_shares": "within VASP's atomic spheres", "nearest_atoms_of_the_replaced_atom_Å": {"N": [1.86, 1.87, 1.92, 1.92]}, "by_charge": {"+1": {"no_atom_moved_in_this_functional": true, "nearest_atoms_Å": {"N": [1.87, 1.88, 1.91, 1.91]}, "guest_off_its_site_Å": 0.01, "largest_move_of_a_host_atom_Å": 0.04, "the_cell's_moment_μB": 0, "highest_filled_orbital": {"eV": -0.17, "percent_on_the_guest": 0}, "lowest_empty_orbital": {"eV": 4.46, "percent_on_the_guest": 8}}, "0": {"is_settled": false, "nearest_atoms_Å": {"N": [1.95, 1.98, 2.01, 2.02]}, "guest_off_its_site_Å": 0.2, "largest_move_of_a_host_atom_Å": 0.2, "percent_of_the_trapped_carrier_on_the_guest": 30}}}, "HSE06": {"moments_and_shares": "Hirshfeld's and Voronoi's, in our DFT code", "nearest_atoms_of_the_replaced_atom_Å": {"N": [1.86, 1.87, 1.92, 1.92]}, "by_charge": {"+1": {"nearest_atoms_Å": {"N": [1.84, 1.85, 1.89, 1.89]}, "guest_off_its_site_Å": 0.0, "largest_move_of_a_host_atom_Å": 0.04, "the_cell's_moment_μB": 0, "highest_filled_orbital": {"eV": -0.17, "percent_on_the_guest": 0}, "lowest_empty_orbital": {"eV": 5.3, "percent_on_the_guest": 4}}}}, "DD-RSH-CAM": {"moments_and_shares": "Hirshfeld's and Voronoi's, in our DFT code", "nearest_atoms_of_the_replaced_atom_Å": {"N": [1.86, 1.87, 1.92, 1.92]}, "by_charge": {"+1": {"is_settled": false, "nearest_atoms_Å": {"N": [1.84, 1.85, 1.89, 1.89]}, "guest_off_its_site_Å": 0.0, "largest_move_of_a_host_atom_Å": 0.04, "the_cell's_moment_μB": 0, "highest_filled_orbital": {"eV": -0.18, "percent_on_the_guest": 0}, "lowest_empty_orbital": {"eV": 6.08, "percent_on_the_guest": 3}}, "-1": {"is_settled": false, "nearest_atoms_Å": {"N": [1.94, 1.95, 2.05, 2.82]}, "guest_off_its_site_Å": 0.04, "largest_move_of_a_host_atom_Å": 0.89, "the_cell's_moment_μB": 0, "highest_filled_orbital": {"eV": 2.73, "percent_on_the_guest": 34}, "lowest_empty_orbital": {"eV": 6.17, "percent_on_the_guest": 7}}}}}, "structure": {"host": {"relaxed_in": "r²SCAN", "relaxed_by": "our DFT code", "cell": {"a": 10.17, "b": 6.315, "c": 7.464, "beta": 132.77}, "sites": [["In", "2a", 0, 0, 0], ["Al", "2a", 0.0872, 0, 0.6678], ["Al", "2a", 0.5008, 0, 0.0076], ["Al", "2a", 0.5767, 0, 0.6676], ["Al", "4b", 0.2497, 0.2528, 0.5039], ["Al", "4b", 0.3373, 0.2498, 0.1753], ["N", "2a", 0.2086, 0, 0.0022], ["N", "2a", 0.277, 0, 0.6695], ["N", "2a", 0.6919, 0, 0.0059], ["N", "2a", 0.7506, 0, 0.6437], ["N", "4b", 0.0273, 0.2674, 0.1858], ["N", "4b", 0.439, 0.2528, 0.5054]], "starting_structure": "an ordered model of a disordered alloy, made by putting other elements into a structure from the Materials Project or the Crystallography Open Database and relaxing it with the learned potential PET-OMat"}, "defect_in_r²SCAN": {"supercell_vectors_Å": [[-5.07, 6.315, 5.478], [5.07, 6.315, -5.478], [-5.1, 6.315, -5.481]], "the_16_nearest_atoms_from_the_guest_by_charge_Å": {"+1": [["N", -0.66, 0.08, -1.74], ["N", -0.7, 1.56, 0.77], ["N", 1.91, -0.01, 0.01], ["N", -0.57, -1.58, 0.91], ["Al", -2.52, -1.6, 0.9], ["Al", 2.51, -1.62, 0.92], ["Al", -2.56, -0.02, -1.8], ["Al", 0.01, 3.14, 0.0], ["Al", 2.57, -0.02, -1.83], ["Al", -0.01, 1.58, -2.73], ["In", 0.04, 1.57, 2.75], ["N", -3.17, -0.04, 0.01], ["Al", -2.62, 1.56, 0.9], ["Al", 2.61, 1.58, 0.91], ["Al", 0.01, -1.59, 2.79], ["Al", 0.0, -3.21, -0.01]], "0, not settled": [["N", -0.67, 0.07, -1.83], ["N", -0.86, 1.69, 0.57], ["N", 2.0, -0.04, -0.22], ["N", -0.67, -1.76, 0.73], ["In", -0.01, 1.5, 2.49], ["Al", -0.05, -1.62, 2.57], ["Al", 2.48, -1.65, 0.7], ["Al", 2.58, 1.54, 0.71], ["Al", -2.57, -1.66, 0.71], ["Al", -0.05, 3.15, -0.2], ["Al", -2.71, 1.56, 0.71], ["Al", -2.57, -0.05, -1.95], ["N", -3.22, -0.07, -0.16], ["Al", -0.05, 1.53, -2.88], ["Al", 2.55, -0.06, -2.03], ["Al", -0.04, -3.27, -0.2]]}}}, "notes": {"on all the methods": ["Charges from +1 to −3 were calculated, in a supercell of 64 atoms whose images lie 9.8 Å apart. There, at one mean-value k-point, away from Γ, VASP relaxed 83 defect structures with PBEsol, and then, with r²SCAN, the best at each charge that the defect held. A relaxation stops, often at its first step in the second functional, once it is predicted to gain under 4 meV more in the first or 8 meV in the second (16 after its first step), and that gain is counted. One that runs out of steps may have up to 50 meV left. The size correction (after Kumagai and Oba) uses a static permittivity of 8.3 to 9.5 by axis. Of the structures in PBEsol, 20 began from random distortions on the reported site, at charges of +1, 0 and −1. Where PBEsol left other forms near the best there, the lowest few were relaxed in r²SCAN too. Last, five in PBEsol began from the best structure of a nearby charge. That stage found no clearly lower state that is counted. Each of three sites of Al had its own search through the charges. The numbers here are for the site Al4, on which the defect costs least in r²SCAN, to within 0.05 eV, at a charge of 0. Of the five sites that Al has, only three were calculated.", "The levels on the other sites are only for information, and are from r²SCAN's energies in the first supercell, counted from HSE06's valence-band top. On Al5 it costs 0.03 eV more in mid-gap, and has (+1/0) at 4.05 eV; (0/−1) unsettled at 4.32 eV. On Al1 it costs 0.07 eV more in mid-gap, and has (+1/0) at 3.99 eV; (0/−1) unsettled at 4.36 eV.", "Only the nearest neighbours are listed, so longer bonds may be left out.", "An element's sites are numbered in the order in which the structure lists them.", "Every value leaves out spin–orbit coupling, which in r²SCAN hardly changes the host's gap.", "The host was relaxed with its symmetry kept. On a coarser k-mesh that both codes took, VASP's gap with the supercell's PAW files differs from our DFT code's in HSE06 by −0.011 eV (−0.2%), and in DD-RSH-CAM by −0.041 eV (−0.8%). The conduction-band bottom is set by our DFT code's gap, so depths below it from VASP's cells would change by as much against VASP's own.", "DD-RSH-CAM's share of exact exchange comes from the electronic permittivity in r²SCAN, and wasn't made self-consistent. Fitted to the screening in the random-phase approximation on r²SCAN's bands, its inverse range is 1.43 Å⁻¹.", "The search can still miss a lower structure. In 91 settled defects of a random sample, twelve further random starting structures at each charge that they held lowered the least energy at some Fermi level by over 0.1 eV in 11, in r²SCAN's first supercell. The median of those falls was 0.4 eV (17% of the gap), and the largest 1.9 eV. Counting unstable charges too, 27 of 424 states fell by over 0.1 eV. This record's values include no such further random structures.", "To scale any error here, 0.1 eV is 2.2% of this crystal's gap in HSE06. The tests and other runs of ours that the methods' notes cite mostly used earlier builds of the programs."], "on r²SCAN": ["Aligned by the mean electrostatic potential, HSE06's valence-band top lies 0.63 eV below r²SCAN's, and its conduction-band bottom 0.09 eV above r²SCAN's, whose gap is 3.81 eV with the supercell's settings. Unless it is said below, a deep level stays put while those edges move, so its depth changes by that edge's shift.", "With r²SCAN, VASP also relaxed the states that are stable or nearly so in a larger supercell, of 128 atoms whose images lie 12.0 Å apart, and corrected them likewise. That changed their energies by −0.01 eV at +1, −0.02 eV at 0 with the electron trapped and +0.15 eV at −1. The results include those changes, while the structures and the relaxation that follows a capture are the first cell's. Any other charge takes the change of the nearest one that was repeated without a trapped carrier. Counting from the valence-band top, the first cell alone gave (+1/0) at 4.11 eV. Not all of that is settled.", "It isn't known whether the defect can turn negative.", "At a charge of +1, it has 4 N at 1.87 to 1.91 Å, where Al had 4 N at 1.86 to 1.92 Å. At a charge of 0 the defect has the localised electron. 30% of its orbital is on one Ge, with 48% in all on three N nearby. The Ge's 4 bonds to N, of 1.87 to 1.91 Å, lengthen by between 0.08 and 0.11 Å. The Ge moves 0.18 Å relative to those neighbours.", "At a charge of −1 it or the atoms near it can rearrange, but the best such structure that was found misses being stable by 0.46 eV where it comes nearest: it has 3 N at 1.97 to 2.07 Å, where Al had 4 N at 1.86 to 1.92 Å (of which 1 N is now 2.77 Å away), and one N atom has moved 0.9 Å away from the defect's site.", "By these energies the crystal can't form from N₂ at 1000 K and 1 bar (−1.03 eV for N), so, of the growths that its competing phases allow, the one that needs the least of that gas is taken, whether or not it is the best. These energies put the crystal 45 meV per atom above its competing phases of other formulas, so it is taken as level with them, which narrows the chemical potentials' range or fixes them.", "The following capture's numbers are only for information, and aren't settled, since the energy of one of its two charges isn't. At a charge of 0 the defect can capture a hole from the valence-band top, which frees 4.10 eV. The atoms then move, by 2.5 amu^½ Å in mass-weighted distance, and give 1.38 eV to phonons, so the emission peaks at 2.73 eV. Of that relaxation, 0.23 eV is the correction for the cell's size, mostly for the ions' polarisation beyond it. The motion and its forces are only those within the cell. By the forces that set off that motion, the phonons' mean energy is 66 meV, and so the Huang–Rhys factor is 21. That makes the band 0.71 eV wide at half its height in the cold, and 0.77 eV at 300 K. The two states' parabolas cross 1.3 eV up, which is the classical barrier to capture without light. Any error in HSE06's gap passes into these energies.", "At a charge of 0 the electron is loosely trapped. In our tests such ones came out up to 1.1 eV deeper than in HSE06, so that charge's energy and levels aren't settled.", "These numbers aren't settled, and are only for information. With the Fermi level at the valence-band top, the formation energy came out at 1.48 eV at a charge of 0. A localised carrier's energy is from an orbital of the distorted cell without it, and moves with its band edge from r²SCAN to HSE06. Counted from the valence-band top, the runs put the level (+1/0) at 4.11 eV.", "With the Fermi level at the valence-band top, the formation energy is 11.92 eV at a charge of −2 and 17.31 eV at −3. By these runs those charges are never stable, and in a larger cell the defect may not keep them.", "With the Fermi level less than 2.63 eV above the valence-band top its energy is below zero, so it would form until it had pushed the Fermi level back.", "HSE06 often makes so wide a gap too narrow, by a few tenths of an eV or, in the widest, by over 2 eV, so levels may lie further from one edge or both than is given, and one just inside the true gap may be missed. The edges' error also passes into the formation energies of charged states, and of those with a shallow or localised carrier.", "The chemical potentials rest on energies at 0 K in r²SCAN, by our DFT code, of the elements, the host and any competing phases, each relaxed within its symmetry and searched for lower magnetic states in small cells. Those phases were picked from lists of known and predicted crystals by earlier calculations and learned potentials' estimates, so one may have been missed. Unmeasured cells that seem to be only the host with a little of the guest weren't counted."], "on HSE06": ["Our DFT code then relaxed the perfect cell and six of the defect's structures in HSE06, on the same lattice. The perfect cell's atoms moved by up to 0.01 Å, which gained 0.01 eV, and the defect's structures were given the same moves beforehand. The valence-band top and the gap of 4.54 eV are HSE06's by our DFT code for the crystal's own cell, whose atoms were relaxed likewise, but on a k-mesh and with its symmetry kept. That widened the gap by 0.01 eV.", "At each structure's end our DFT code searched for a lower electronic state, with the net spin free. The atoms were held in that search, so it can miss a state that is lower only once they have moved. For the states that count it found none more than 0.03 eV lower.", "With r²SCAN, VASP also relaxed the states that are stable or nearly so in a larger supercell, of 128 atoms whose images lie 12.0 Å apart, and corrected them likewise. That changed their energies by −0.01 eV at +1, −0.02 eV at 0 and +0.15 eV at −1. HSE06 wasn't run in that cell, and its energies at those charges are given the same changes. Any other charge takes the change of the nearest one that was repeated without a trapped carrier. Where its own electron is spread and not trapped, that state takes the change of the one without it.", "As the Fermi level rises through the gap, the defect's charge goes from +1 to 0. (+1/0) isn't settled: at a charge of 0, the study in r²SCAN, with self-interaction taken out, traps its electron, and the hybrid binds it less than that study does, and by under 0.6 eV if at all, starting from a structure from that study. Whatever that state's energy, the charges +1 and −1 cross 4.53 eV above the valence-band top and 0.01 eV below the conduction-band bottom, so the donor level is at least that deep. It isn't known whether the defect can turn negative.", "Counting from the valence-band top, the study from r²SCAN's energies, in HSE06's gap of 4.53 eV on r²SCAN's structure, has (+1/0) at 4.10 eV. That study's energy at a charge of 0 isn't plain r²SCAN's, whose self-interaction tends to spread a carrier. The trapped electron's energy is taken from its orbital, as calculated in the same structure without that carrier. Not all of that study's levels are settled.", "At a charge of +1, it has 4 N at 1.84 to 1.89 Å, where Al had 4 N at 1.86 to 1.92 Å.", "At a charge of −1 it can rearrange, but the best such structure that was found misses being stable by 0.04 eV where it comes nearest: it has 3 N at 1.95 to 2.06 Å, where Al had 4 N at 1.86 to 1.92 Å (of which 1 N is now 2.78 Å away), and one N atom has moved 0.9 Å away from the defect's site.", "The defect's own relaxation in HSE06 gained 0.02 eV at +1, 0.02 eV at −1, 0.01 eV at −2 and 0.03 eV at −3. With self-interaction taken out, the study in r²SCAN traps an electron 0.43 eV from the conduction-band bottom, at a charge of 0. Methods can differ by half an eV or more on such a carrier, even on one structure.", "These further numbers aren't settled. A state at a charge of 0 isn't counted, since a carrier is bound less than in r²SCAN with its self-interaction taken out. If it is counted, then by HSE06's own states, at +1, 0, −1, −2 and −3, (+1/0) lies 0.14 eV inside the conduction band.", "No starting structure put a second electron into the first one's distortion, so a state with two may lie lower than any here, which would deepen its level or add one.", "HSE06 often makes so wide a gap too narrow, by a few tenths of an eV or, in the widest, by over 2 eV, so levels may lie further from one edge or both than is given, and one just inside the true gap may be missed."], "on DD-RSH-CAM": ["Our DFT code then relaxed the perfect cell and six of the defect's structures in DD-RSH-CAM, on the same lattice. The perfect cell's atoms moved by up to 0.01 Å, which gained 0.01 eV, and the defect's structures were given the same moves beforehand. The valence-band top and the gap of 5.22 eV are DD-RSH-CAM's by our DFT code for the crystal's own cell, whose atoms were relaxed likewise, but on a k-mesh and with its symmetry kept. That widened the gap by 0.01 eV. DD-RSH-CAM's share of exact exchange falls from 100% at short range to 22% at long range, which is the inverse of the crystal's electronic permittivity, and is half way between at 0.3 Å.", "At each structure's end our DFT code searched for a lower electronic state, with the net spin free. The atoms were held in that search, so it can miss a state that is lower only once they have moved. For the states that count it found none more than 0.03 eV lower.", "With r²SCAN, VASP also relaxed the states that are stable or nearly so in a larger supercell, of 128 atoms whose images lie 12.0 Å apart, and corrected them likewise. That changed their energies by −0.01 eV at +1, −0.02 eV at 0 and +0.15 eV at −1. DD-RSH-CAM wasn't run in that cell, and its energies at those charges are given the same changes. Any other charge takes the change of the nearest one that was repeated without a trapped carrier. Where its own electron is spread and not trapped, that state takes the change of the one without it.", "As the Fermi level rises through the gap, the defect's charge seems to go from +1 to −1. (+1/−1) isn't settled: at a charge of 0, the study in r²SCAN, with self-interaction taken out, traps its electron, and the hybrid binds it less than that study does, and by under 0.6 eV if at all, starting from a structure from that study. Whatever that state's energy, the charges +1 and −1 cross 5.12 eV above the valence-band top and 0.10 eV below the conduction-band bottom, so the donor level is at least that deep. The charge of −1 may not be stable at all, since the state at a charge of 0 may lie lower.", "Counting from the valence-band top, the study from r²SCAN's energies, in HSE06's gap of 4.5 eV, has (+1/0) at 4.10 eV. That puts (+1/0) 0.43 eV below HSE06's conduction-band bottom. That study's energy at a charge of 0 isn't plain r²SCAN's, whose self-interaction tends to spread a carrier. The trapped electron's energy is taken from its orbital, as calculated in the same structure without that carrier. Not all of that study's levels are settled.", "At a charge of +1, it has 4 N at 1.84 to 1.89 Å, where Al had 4 N at 1.86 to 1.92 Å. At a charge of −1, it has 3 N at 1.94 to 2.05 Å, where Al had 4 N at 1.86 to 1.92 Å (of which 1 N is now 2.82 Å away), and one N atom has moved 0.9 Å away from the defect's site.", "The defect's own relaxation in DD-RSH-CAM gained 0.02 eV at +1, 0.03 eV at −1, 0.02 eV at −2 and 0.04 eV at −3. With self-interaction taken out, the study in r²SCAN traps an electron 0.43 eV from the conduction-band bottom, at a charge of 0. Methods can differ by half an eV or more on such a carrier, even on one structure.", "These further numbers aren't settled. A state at a charge of 0 isn't counted, since a carrier is bound less than in r²SCAN with its self-interaction taken out. If it is counted, then by DD-RSH-CAM's own states, at +1, 0, −1, −2 and −3, (+1/0) lies 0.02 eV inside the conduction band.", "No starting structure put a second electron into the first one's distortion, so a state with two may lie lower than any here, which would deepen its level or add one."]}, "run_times": ["HSE06 single point, with a search for lower states, in our DFT code (64 atoms): 89 s on 8 vCPUs (AMD EPYC).", "HSE06 relaxation, with a search for lower states, in our DFT code, 7 runs (64 atoms): 68 to 773 s each on 8 vCPUs (AMD EPYC, Intel Xeon).", "HSE06 band edges of the host in our DFT code (16 atoms): 20 s on 16 vCPUs (AMD EPYC).", "HSE06 relaxation of the host's own cell in our DFT code (16 atoms): 82 s on 8 vCPUs (Intel Xeon).", "HSE06 band edges of the host in our DFT code (16 atoms): 69 s on 8 vCPUs (Intel Xeon).", "DD-RSH-CAM single point, with a search for lower states, in our DFT code (64 atoms): 201 s on 8 vCPUs (AMD EPYC).", "DD-RSH-CAM relaxation, with a search for lower states, in our DFT code, 7 runs (64 atoms): 85 to 829 s each on 8 vCPUs (AMD EPYC, Intel Xeon).", "DD-RSH-CAM band edges of the host in our DFT code (16 atoms): 29 s on 16 vCPUs (AMD EPYC).", "DD-RSH-CAM relaxation of the host's own cell in our DFT code (16 atoms): 123 s on 8 vCPUs (Intel Xeon).", "DD-RSH-CAM band edges of the host in our DFT code (16 atoms): 55 s on 8 vCPUs (Intel Xeon).", "HSE06 single point of a reference in our DFT code, 2 runs (1 to 2 atoms): 12 to 21 s each on 8 vCPUs (AMD EPYC).", "r²SCAN single point, with a search for lower states, in our DFT code, 3 runs (64 atoms): 17 to 38 s each on 8 vCPUs (AMD EPYC, Intel Xeon).", "r²SCAN single point of a reference in our DFT code, 2 runs (1 to 2 atoms): 3 s each on 8 vCPUs (AMD EPYC)."]}